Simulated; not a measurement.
{"formula": "ScNiAl3", "space_group": "Pnma", "property": "Bader charges", "method": {"name": "r²SCAN, with Bader's analysis of the density", "program": "our DFT code", "known_error": "In our tests on over 100 crystals, our DFT code's and VASP's mean charges of an element differed by 0.01 e in the median, and by about 0.3 e at most, in perchlorates, where our DFT code's match a calculation with all the electrons."}, "notes": ["Sites are numbered by element in the order of the structure's list, and are given only where an element's atoms differ by 0.05 e or more.", "A Bader charge is not an oxidation state: in a salt it's usually smaller, and in an alloy it also counts how the atoms share the space.", "Our own script averages the atoms' charges, and gives any maximum of the density on a bond between two like atoms of a non-metal or metalloid to those atoms.", "Electrons between the atoms, as in an electride, count as an atom's unless the density has a maximum there."], "structure": {"cell": {"a": 7.977, "b": 3.909, "c": 10.352}, "sites": [["Sc", "4c", 0.1883, 0.25, 0.0064], ["Ni", "4c", 0.1144, 0.25, 0.3586], ["Al", "4c", 0.0553, 0.25, 0.584], ["Al", "4c", 0.3521, 0.25, 0.718], ["Al", "4c", 0.3941, 0.25, 0.2906]], "relaxed_in": "r²SCAN", "starting_structure": "a calculated one from the Alexandria database"}, "values": {"mean_charges_e": {"Sc": 1.45, "Ni": -3.96, "Al": 0.84}, "charges_of_unlike_sites_e": {"Al1": 1.2, "Al2": 0.46, "Al3": 0.85}, "mean_basin_volumes_Å3": {"Sc": 12.7, "Ni": 28.9, "Al": 13.0}}, "ground_state": {"method": "r²SCAN", "program": "our DFT code", "energy_above_hull_meV_per_atom": 36, "magnetic_order": "none"}, "run_times": {"this_property": ["Our DFT code, r²SCAN single point with Bader charges (20 atoms, 280 k-points): 26 s on 16 vCPUs (AMD EPYC)."]}}